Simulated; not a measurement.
{"formula": "SiC", "space_group": "P6_3mc", "property": "Seebeck coefficient against doping and temperature", "of": {"carriers": "electrons"}, "method": {"name": "Boltzmann equation at a constant relaxation time, on r²SCAN's bands with spin–orbit coupling", "program": "The DFT code and BoltzTraP2 26.3.1", "known_error": "In our only tests with gaps over 1 eV in r²SCAN, on three oxides and TiCoSb, whose gaps reach 2.2 eV, it fell short of all 14 measured coefficients, typically by a third. Our checks add no k-points between the lines that a note describes, so a value can occasionally be off by several times what they show, above all where many bands cross near an edge, as in a supercell."}, "notes": ["Each mass is that of one parabolic band with as many electrons and the same conductivity or Seebeck coefficient.", "The values without an axis are for grains of all orientations side by side.", "While one sign of carrier conducts, the coefficient depends on how the relaxation time changes with energy, and not on its length. The second set of values has scattering in proportion to the density of states, which in doped crystals missed measurements by more, nearly always falling short, and sometimes had the wrong sign.", "The highest power factor is sought among the dopings of 10¹⁷ to 10²¹ per cm³ that give the coefficient the carriers' own sign, and leave the Fermi level within 0.5 eV of the gap.", "Doping only moves the Fermi level in the static crystal's bands, which is crude at 10²¹ per cm³. Phonon drag and polarons are left out, and whether the crystal can be so doped or so heated isn't calculated.", "The remaining notes are on the crystal's structure and ground state.", "The gap in r²SCAN is typically 20 to 30% too narrow, by our tests."], "caution": "The crystal's structure or ground state is in some doubt; see the notes after the results.", "values": {"net_doping_per_cm3": [1e+18, 1e+19, 1e+20, 1e+21], "seebeck_coefficient_microvolt_per_K": {"300 K": [-477, -283, -116, -31], "600 K": [-578, -381, -197, -60], "900 K": [-636, -439, -247, -84]}, "seebeck_coefficient_with_scattering_by_density_of_states_microvolt_per_K": {"300 K": [-425, -232, -73, -28], "600 K": [-516, -320, -139, -50], "900 K": [-576, -379, -192, -69]}, "seebeck_coefficient_by_axis_microvolt_per_K": {"a": {"300 K": [-481, -286, -121, -33], "600 K": [-586, -390, -205, -63], "900 K": [-645, -448, -256, -88]}, "c": {"300 K": [-464, -268, -96, null], "600 K": [-540, -342, null, null], "900 K": [null, null, null, null]}}, "conductivity_over_relaxation_time_1e18_per_ohm_m_s": {"300 K": [0.071, 0.71, 6.8, 56], "600 K": [0.066, 0.66, 6.4, 55], "900 K": [0.063, 0.63, 6.1, 54]}, "conductivity_over_relaxation_time_by_axis_1e18_per_ohm_m_s": {"a": {"300 K": [0.084, 0.84, 8.3, 79], "600 K": [0.082, 0.82, 8.2, 78], "900 K": [0.081, 0.81, 8.0, 76]}, "c": {"300 K": [0.045, 0.45, 3.8, null], "600 K": [0.035, 0.34, null, null], "900 K": [null, null, null, null]}}, "fermi_level_above_the_conduction_band_bottom_eV": {"300 K": [-0.08, -0.01, 0.08, 0.33], "600 K": [-0.21, -0.09, 0.05, 0.32], "900 K": [-0.38, -0.19, 0.0, 0.32]}, "conductivity_mass_in_electron_masses": {"300 K": [0.4, 0.4, 0.42, 0.5], "600 K": [0.42, 0.43, 0.44, 0.51], "900 K": [0.45, 0.45, 0.46, 0.52]}, "seebeck_mass_in_electron_masses": {"300 K": [0.88, 0.89, 0.93, 1.0], "600 K": [0.96, 0.97, 1.0, 1.0], "900 K": [1.0, 1.0, 1.0, 0.98]}, "highest_power_factor_over_relaxation_time_1e10_W_per_m_K2_s": {"300 K": 9.2, "600 K": 29, "900 K": 48}, "doping_at_that_power_factor_per_cm3": {"300 K": 1e+20, "600 K": 3e+20, "900 K": 4e+20}, "seebeck_coefficient_at_that_power_factor_microvolt_per_K": {"300 K": -110, "600 K": -124, "900 K": -147}, "gap_of_these_bands_eV": 2.13}, "structure": {"cell": {"a": 3.079, "c": 20.137}, "sites": [["Si", "2a", 0, 0, 0], ["Si", "2b", "1/3", "2/3", 0.1249], ["Si", "2b", "1/3", "2/3", 0.3751], ["Si", "2b", "1/3", "2/3", 0.75], ["C", "2a", 0, 0, 0.0938], ["C", "2b", "1/3", "2/3", 0.2186], ["C", "2b", "1/3", "2/3", 0.4688], ["C", "2b", "1/3", "2/3", 0.844]], "relaxed_in": "r²SCAN", "starting_structure": "a measured one from the Crystallography Open Database"}, "ground_state": {"method": "r²SCAN", "program": "dft", "energy_above_hull_meV_per_atom": 0, "magnetic_order": "none"}, "notes_on_the_results": {"notes": ["The bands have a gap of 2.13 eV, against a gap of 2.13 eV without spin–orbit coupling.", "The sums count the calculated bands' states within 1.2 eV of the band edges, with BoltzTraP2's limit on the Fermi function's argument (fd._FD_XMAX) set to 60. For the second set, our script finds the mean squared velocity at each energy in bins of 0.005 meV, on up to eight randomly shifted k-meshes.", "BoltzTraP2 interpolated the bands from 322 k-points that symmetry leaves distinct, and misses further points near the edges by about 2 meV. The crystal's lattice planes lie up to 20.1 Å apart, so each k-point near a band edge was put on a line of 16 across the zone, at right angles to those planes. As a check, the sums were repeated with lines of half as many, and with a Fourier series that is smoother from one line to the next, each time with other random shifts. That changes the given tables of Seebeck coefficients and conductivities by 5% or less, with a coefficient's size taken as at least 86 μV/K and at most 500. Any that it changes by over 5%, or doesn't give, is null, as is an axis's coefficient wherever its conductivity is. So is any mass or power factor that rests on one, or itself changes by over 10%, or whose best doping isn't settled.", "The remaining notes are on the crystal's structure and ground state.", "One structure of this formula that might lie lower, SiC (a second form in space group R3m, with 98 atoms in its primitive cell), went uncalculated, so the energy above the hull may be too low."]}, "run_times": {"this_property": ["r²SCAN+SOC single point with band energies, 4 runs (16 atoms, 128 k-points): from 15 s (bands at 38 k-points) to 2.1 min (bands at 202 k-points) on 16 vCPUs, summing to 2.9 min.", "BoltzTraP2, band interpolation and Boltzmann transport, 3 runs (16 atoms, 44 bands): from 46 s (186 irreducible k-points) to 98 s (322 irreducible k-points) on 4 vCPUs (AMD EPYC), summing to 4.0 min.", "Together these used 62 vCPU-minutes."]}}